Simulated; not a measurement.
{"material": "amorphous Y₀.₈Si₀.₂O₁.₃₇N₀.₁₅ on GaN", "family": "amorphous insulators on GaN and silicon carbide", "design": {"channel": "GaN", "host": "Y", "guest": "Si", "share": 0.2, "nitrogen": 0.1}, "what": "one cell of amorphous Y₀.₈Si₀.₂O₁.₃₇N₀.₁₅", "formula": "Y32N6O55Si8", "method": "Quenched from the melt with the learned potential PET-MAD, which also gave the vibrations, and relaxed with its cell in r²SCAN (our DFT code). The gap with vibrations is from one snapshot, so its difference from the gap at rest is noisy. A gap is at Γ. It passes over one filled level for every 20 anions, and up to as many empty ones that are spread over fewer than ten atoms. The optical permittivity is from r²SCAN in VASP.", "check_against_measurements": {"summary": "Barriers for holes were compared with 18 photoemission values from three groups, mostly of simple oxides on GaN. A change of insulator within one group's values was 0.63 eV off, against 1.03 eV for predicting no change, but among the metal oxides alone it was hardly better than predicting no change. Barriers for electrons failed the same check (1.6 eV off, no better than no change), and oxynitrides, the interface's own dipole and the other properties are unchecked.", "properties": {"barrier for holes": {"bar": "missed, with an error in a change of 0.63 eV, where 0.5 was allowed and predicting no change gives 1.03", "least_change_taken_as_resolved": "0.65 eV"}}, "failed": {"barrier for electrons": "an error in a change of 1.63 eV, against a bar of 0.50 and 1.60 for predicting no change"}}, "known_limit": "Against 12 measured cases on GaN and SiC, ten of this method's conduction edges were within about 0.8 eV, as often high as low. MgO's was about 3 eV too low, and that of an oxide of Al and Ti 1.5 eV too high. So a change in the barrier for electrons between insulators was no better than predicting none.", "caveats": ["By our own rule, a cell is partly crystallised if its cations' strongest Bragg peak is over half a perfect crystal's. Glassy ones have 0.15 to 0.4 of it, and some lie between.", "The hybrid's gaps of these glasses can miss those of real films by about 2 eV either way. Silica's is 9.9 eV against a measured 8.9 (Afanas'ev and Stesmans, 2000), and MgO's barriers on GaN are 2.3 eV for holes and 0.1 for electrons, against a measured 1.2 and 2.8 (Supardan and colleagues, 2019)."], "quench_ps": 13.8, "partly_crystallised": false, "density_g_cm3": 4.644, "optical_permittivity_zz": 3.696, "gap_ev": {"r2scan": 3.611, "hse06": 4.432, "dielectric_dependent_pbe0": 5.315, "dielectric_dependent_pbe0_with_vibrations": 5.161}, "cations": {"Si": {"anions_around": 4.0, "median_bond_angstrom": 1.649}, "Y": {"anions_around": 6.531, "median_bond_angstrom": 2.317}}, "largest_force_left_ev_angstrom": 0.046, "structure_from_learned_potential": {"lattice_angstrom": [[11.33, 0.0, 0.0], [0.0, 11.33, 0.0], [0.0, 0.0, 11.33]], "sites_fractional": [["Si", 0.5945, 0.0407, 0.398], ["Y", 0.2454, 0.4873, 0.3138], ["Y", 0.9305, 0.8837, 0.0531], ["O", 0.3103, 0.2058, 0.9691], ["Y", 0.9281, 0.4551, 0.9418], ["O", 0.6338, 0.9775, 0.2772], ["O", 0.3854, 0.0921, 0.1884], ["Y", 0.7397, 0.6821, 0.9574], ["O", 0.7002, 0.6273, 0.3449], ["Y", 0.5281, 0.5007, 0.8435], ["O", 0.5842, 0.7002, 0.8279], ["Y", 0.2987, 0.1816, 0.3485], ["O", 0.8189, 0.5362, 0.7955], ["O", 0.6848, 0.2124, 0.6792], ["N", 0.8982, 0.9785, 0.4432], ["Y", 0.3795, 0.9885, 0.5847], ["O", 0.111, 0.4577, 0.9224], ["Y", 0.8166, 0.3548, 0.6844], ["Si", 0.938, 0.8836, 0.5531], ["Si", 0.1513, 0.4246, 0.5676], ["Y", 0.235, 0.3878, 0.0463], ["Y", 0.765, 0.8262, 0.361], ["O", 0.8064, 0.4976, 0.5221], ["O", 0.9156, 0.6321, 0.0382], ["O", 0.9477, 0.2604, 0.2593], ["O", 0.7325, 0.9638, 0.7329], ["O", 0.936, 0.3099, 0.8104], ["Y", 0.9155, 0.6244, 0.6513], ["Si", 0.3829, 0.7329, 0.3474], ["O", 0.0631, 0.8302, 0.5007], ["Y", 0.9441, 0.3803, 0.4122], ["Y", 0.0252, 0.6505, 0.1962], ["Si", 0.8605, 0.9566, 0.8025], ["O", 0.0169, 0.4632, 0.5968], ["Y", 0.6017, 0.0937, 0.8099], ["N", 0.8279, 0.7792, 0.5666], ["Si", 0.0698, 0.228, 0.1968], ["Y", 0.4705, 0.2235, 0.0823], ["O", 0.4615, 0.0874, 0.4287], ["Y", 0.1082, 0.8503, 0.8022], ["O", 0.0439, 0.5154, 0.3283], ["N", 0.1241, 0.8462, 0.1398], ["Y", 0.5581, 0.4873, 0.2345], ["O", 0.3838, 0.8918, 0.0026], ["O", 0.9149, 0.7935, 0.2573], ["O", 0.2337, 0.4037, 0.6806], ["O", 0.2243, 0.5357, 0.5066], ["Y", 0.535, 0.2635, 0.5379], ["Y", 0.2762, 0.7415, 0.0981], ["O", 0.8913, 0.8209, 0.8532], ["O", 0.6303, 0.9422, 0.4996], ["N", 0.6408, 0.5213, 0.0342], ["O", 0.6334, 0.3123, 0.1568], ["O", 0.1325, 0.3121, 0.4787], ["Y", 0.3256, 0.2681, 0.781], ["O", 0.4291, 0.5935, 0.3553], ["O", 0.504, 0.4001, 0.6798], ["Y", 0.2164, 0.7334, 0.5487], ["Y", 0.0422, 0.9402, 0.3074], ["O", 0.2626, 0.8728, 0.6895], ["O", 0.3796, 0.3396, 0.4426], ["O", 0.1018, 0.986, 0.935], ["O", 0.4433, 0.1517, 0.6838], ["N", 0.8558, 0.0531, 0.917], ["O", 0.1646, 0.1685, 0.7377], ["O", 0.6699, 0.1595, 0.4266], ["O", 0.5994, 0.0837, 0.0152], ["Y", 0.6411, 0.8016, 0.6507], ["O", 0.904, 0.238, 0.5526], ["Y", 0.5455, 0.9194, 0.1133], ["Si", 0.672, 0.376, 0.029], ["O", 0.0665, 0.2417, 0.0535], ["Y", 0.4032, 0.797, 0.8221], ["N", 0.9629, 0.9744, 0.684], ["Y", 0.0286, 0.1601, 0.8796], ["O", 0.6046, 0.435, 0.4314], ["O", 0.3554, 0.4483, 0.8966], ["O", 0.3693, 0.6371, 0.6987], ["Y", 0.2155, 0.5615, 0.8056], ["O", 0.9081, 0.0233, 0.1725], ["O", 0.4364, 0.7867, 0.2264], ["Y", 0.7859, 0.0841, 0.5642], ["O", 0.7118, 0.8327, 0.0671], ["O", 0.3994, 0.3952, 0.1724], ["O", 0.5875, 0.3162, 0.9237], ["O", 0.135, 0.1027, 0.2333], ["Y", 0.0772, 0.135, 0.5765], ["O", 0.1807, 0.3163, 0.2334], ["O", 0.3972, 0.8034, 0.4728], ["Si", 0.684, 0.5519, 0.466], ["O", 0.6076, 0.6247, 0.5642], ["O", 0.8061, 0.3252, 0.0184], ["Y", 0.2369, 0.0234, 0.0685], ["O", 0.2045, 0.5646, 0.1378], ["O", 0.2402, 0.7116, 0.3366], ["O", 0.5055, 0.9276, 0.7284], ["Y", 0.4285, 0.52, 0.5522], ["O", 0.2215, 0.059, 0.4776], ["O", 0.2357, 0.7273, 0.9041], ["Y", 0.7871, 0.1383, 0.0909], ["O", 0.0921, 0.6794, 0.7014]]}, "structure_after_r2scan": {"lattice_angstrom": [[11.493, -0.142, 0.027], [-0.142, 11.193, -0.168], [0.027, -0.168, 11.216]], "sites_fractional": [["Si", 0.6048, 0.065, 0.3795], ["Y", 0.247, 0.4728, 0.3186], ["Y", 0.9555, 0.8799, 0.0442], ["O", 0.3178, 0.2045, 0.9636], ["Y", 0.9174, 0.4645, 0.9411], ["O", 0.6325, 0.0413, 0.2415], ["O", 0.3817, 0.0882, 0.1847], ["Y", 0.7279, 0.6931, 0.9708], ["O", 0.6917, 0.6298, 0.3401], ["Y", 0.5244, 0.498, 0.8563], ["O", 0.5607, 0.6952, 0.8636], ["Y", 0.3028, 0.1765, 0.3451], ["O", 0.82, 0.536, 0.7886], ["O", 0.6902, 0.2189, 0.6754], ["N", 0.9414, 0.9938, 0.4521], ["Y", 0.3755, 0.9935, 0.5837], ["O", 0.1006, 0.4773, 0.9604], ["Y", 0.829, 0.3593, 0.6793], ["Si", 0.9403, 0.8909, 0.5599], ["Si", 0.1402, 0.422, 0.5695], ["Y", 0.2361, 0.3819, 0.0496], ["Y", 0.7871, 0.8446, 0.3042], ["O", 0.8026, 0.4982, 0.5109], ["O", 0.91, 0.6535, 0.0399], ["O", 0.9471, 0.2424, 0.245], ["O", 0.7268, 0.9699, 0.7286], ["O", 0.9452, 0.3158, 0.811], ["Y", 0.9088, 0.636, 0.6446], ["Si", 0.3827, 0.7456, 0.3573], ["O", 0.064, 0.8206, 0.5463], ["Y", 0.9406, 0.3736, 0.4011], ["Y", 0.0366, 0.638, 0.186], ["Si", 0.8485, 0.9545, 0.8052], ["O", 0.0072, 0.4658, 0.5847], ["Y", 0.5993, 0.101, 0.8054], ["N", 0.8246, 0.7947, 0.5641], ["Si", 0.0729, 0.2094, 0.1933], ["Y", 0.4733, 0.2202, 0.0808], ["O", 0.4728, 0.0924, 0.4272], ["Y", 0.1056, 0.8555, 0.7842], ["O", 0.0495, 0.5001, 0.3156], ["N", 0.1315, 0.8405, 0.1392], ["Y", 0.5556, 0.4944, 0.2335], ["O", 0.3801, 0.8996, 0.9985], ["O", 0.9509, 0.7685, 0.2934], ["O", 0.2049, 0.3977, 0.6922], ["O", 0.2224, 0.5283, 0.5104], ["Y", 0.5386, 0.269, 0.5418], ["Y", 0.2821, 0.7439, 0.0916], ["O", 0.8712, 0.8165, 0.8509], ["O", 0.656, 0.9505, 0.4515], ["N", 0.6471, 0.5188, 0.0361], ["O", 0.6311, 0.3151, 0.1604], ["O", 0.1292, 0.3082, 0.4744], ["Y", 0.3203, 0.2676, 0.7751], ["O", 0.4135, 0.6011, 0.3565], ["O", 0.4894, 0.4027, 0.6844], ["Y", 0.2217, 0.723, 0.5644], ["Y", 0.0911, 0.9071, 0.3329], ["O", 0.267, 0.8755, 0.6909], ["O", 0.3769, 0.3369, 0.4474], ["O", 0.0947, 0.9774, 0.934], ["O", 0.4455, 0.1548, 0.6831], ["N", 0.8539, 0.0478, 0.9272], ["O", 0.1687, 0.1503, 0.7307], ["O", 0.6802, 0.18, 0.4292], ["O", 0.5958, 0.077, 0.0036], ["Y", 0.635, 0.8196, 0.6038], ["O", 0.9095, 0.2382, 0.547], ["Y", 0.5326, 0.9248, 0.1154], ["Si", 0.6749, 0.3721, 0.0319], ["O", 0.0834, 0.2128, 0.048], ["Y", 0.4041, 0.7992, 0.8185], ["N", 0.9563, 0.9839, 0.6969], ["Y", 0.0204, 0.1511, 0.8666], ["O", 0.5933, 0.4406, 0.4298], ["O", 0.3463, 0.4481, 0.8994], ["O", 0.3542, 0.6383, 0.695], ["Y", 0.2053, 0.56, 0.8194], ["O", 0.8727, 0.9796, 0.1823], ["O", 0.4294, 0.7981, 0.2328], ["Y", 0.792, 0.085, 0.5562], ["O", 0.6896, 0.8139, 0.1168], ["O", 0.3977, 0.3883, 0.1754], ["O", 0.5872, 0.3112, 0.9255], ["O", 0.1308, 0.085, 0.2354], ["Y", 0.075, 0.1293, 0.5617], ["O", 0.1822, 0.3017, 0.2325], ["O", 0.4237, 0.8074, 0.4853], ["Si", 0.6823, 0.5554, 0.4618], ["O", 0.6109, 0.6252, 0.5692], ["O", 0.8061, 0.3226, 0.0207], ["Y", 0.2343, 0.0281, 0.0597], ["O", 0.2247, 0.5678, 0.153], ["O", 0.2394, 0.7519, 0.3649], ["O", 0.5074, 0.9274, 0.7133], ["Y", 0.4295, 0.522, 0.5518], ["O", 0.224, 0.0449, 0.4654], ["O", 0.2345, 0.7345, 0.9016], ["Y", 0.7802, 0.1233, 0.102], ["O", 0.0857, 0.6672, 0.7152]]}, "run_times": ["r²SCAN and HSE06 on the channel's crystal in our DFT code (4 atoms): 11 s on 16 vCPUs (Intel Xeon).", "melt, quench and vibrations of the glass with PET-MAD, 6 runs (101 atoms): 1,606 to 2,241 s each on 4 vCPUs (AMD EPYC).", "r²SCAN relaxation of the glass in our DFT code, 6 runs (101 atoms): 169 to 1,424 s each on 16 vCPUs (Intel Xeon).", "levels of the glass in our DFT code, once with HSE06 and twice with dielectric-dependent PBE0, 6 runs (101 atoms): 273 to 439 s each on 16 vCPUs (Intel Xeon).", "melt and quench of the insulator on the channel with PET-MAD, 10 runs (290 atoms): 866 to 1,976 s each on 16 vCPUs (AMD EPYC, Intel Xeon).", "r²SCAN relaxation of the stack in our DFT code, 10 runs (380 atoms): 335 to 1,634 s each on 16 vCPUs (Intel Xeon)."]}